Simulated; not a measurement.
{"step": "Cu(Me-amd)* → Cu* + Me-amd*", "covered_by": "Cu*, 32 in the cell, or 21.9 a nm²", "abbreviations": {"Me-amd": "N,N'-dimethylacetamidinate, C4H9N2"}, "face": "θ-CuAl₂(001)", "about": "Part of a network of reactions for the thermal atomic layer deposition of CuAl2 on itself. The slab was cut from the crystal at rev-vdW-DF2's lattice (a = 6.044, c = 4.870 Å), and is 7.1 Å thick, with its lowest 55% of atoms held and Al outermost. In rev-vdW-DF2 it had the lowest surface energy of 29 endings of 9 low-index faces that aren't polar, each in its smallest cell, at chemical potentials midway between those of the film's equilibria with its two neighbouring solids. In rev-vdW-DF2's tests of this slab with Cl, CO and an adatom, a finer k-mesh than the energies' moved an energy of adsorption by up to 0.07 eV (5.8%), a wider cell (where the site was the same) by 0.02 eV (1.8%), and more held layers by 0.10 eV (8.0%), where the percentages are of those energies' mean size. The film is taken to be this form of the crystal, though it may grow in another, or be amorphous.", "method": "Plane-wave PAW DFT in our DFT code. rev-vdW-DF2 made the structures and vibrations, from starts that learned potentials proposed, and r²SCAN+rVV10, optB88-vdW and RPBE are single points on those structures. optB88-vdW is close kin to rev-vdW-DF2, so their agreement shows little. RPBE has no dispersion, so it binds large fragments too weakly, to the slab and to each other. A star marks what is adsorbed. Energies are electronic, with no zero-point energy unless they say so. PET-MAD ran with D3 dispersion. The slab is Al64Cu24, with its lowest 48 atoms held, in a cell of 1.46 nm² by 27.5 Å, with a dipole correction. Its k-mesh is 3×3 for structures and 3×3 for energies, which are extrapolated from a Gaussian smearing of 0.2 eV. Each energy had a search for lower electronic states. rev-vdW-DF2's also tested for a magnet, and the other methods have spin only where it found one. In a bond or a structure the slab's atoms are marked (s) and the layer's (l), and z is from the slab's highest atom under the layer alone. Atoms count as bonded within 1.22 times the sum of their covalent radii plus 0.1 Å, and hollows of different stacking aren't told apart. Wavenumbers are with the slab held still, so by the reduced mass the stretch of a bond to one of its atoms is too low, by up to about half where that atom is much the lighter. The layer is held still too, so the stretch of a heavy atom's bond to one of its light atoms can be several times too low. The layer serves as the surface. Its atoms stay near their places in the lowest arrangement found in which all touch the slab, and none of the slab's moves by over about 1.8 Å. Each energy is taken against that layer alone. Whatever the equation names is added to the whole layer. Whether such a layer would form, or last at a process's temperature, isn't tested here. Each reactant and product is at its lowest found, in a cell of its own with the whole layer. But Cu(Me-amd)* was sought by landing the free molecule, so a lower form may lie behind a barrier. A path may pass through such a form, and the values still count from the given one.", "the_layer_alone_in_rev-vdW-DF2": {"copies_by_their_bonds": {"Cu to 2 Al": 9, "Cu to 4 Al and 1 Cu": 8, "Cu to 1 Al": 6, "Cu to 3 Al": 5, "Cu to 7 Al and 1 Cu": 2, "Cu to 6 Al and 1 Cu": 1, "Cu to 6 Al and 2 Cu": 1}, "contacts_of_bonding_length_between_copies": {"Cu–Cu": 73}, "it_rebuilds_the_face": "It moves atoms of the slab by up to about 1.6 Å."}, "search": "The learned potential PET-MAD began 32 scans, and refined the lowest. DFT tried 3 of its lowest paths, and a lower one may exist. Moves between sites are taken to be faster than the step.", "known_errors": ["Against 15 barriers of small molecules on Ru, Rh, Ir and NiAl, derived from measurements (three are those of functionals that match molecular beams, one of them RPBE), the mean absolute error was 0.41 eV (46% of the mean size) in rev-vdW-DF2, 0.50 (55%) in r²SCAN+rVV10, 0.35 (39%) in optB88-vdW and 0.16 (18%) in RPBE. On average rev-vdW-DF2 put the 7 from the gas 0.56 eV (77%) too low, the 5 splittings on the surface 0.29 eV (31%) too low and the 3 recombinations 0.28 eV (22%) too high. In rev-vdW-DF2, 29 differences between them of over 0.2 eV (0.87 on average) were 58% off, and 86% had the right sign. So rev-vdW-DF2 missed our pass mark (0.2 eV and 25%, with differences under 50% off and 85% right in sign). RPBE met it. Trends between faces are barely tested. No measured case had a halogen, a precursor or a large ligand, or was on Mo or a silicide.", "In all 26 whole reactions that were checked against tabulated enthalpies (of metal halides, carbonyls and RuO₄), all four methods put the way from the gaseous precursor to the film too far uphill, by a mean 1.6 to 1.9 eV a molecule (47% to 57% of the mean size). Their spread doesn't show this error, and how it's shared among the steps is unknown.", "That check is of clean faces. Among spectators only two values were checked, water's binding among O on Ru and CO's barrier to burning among O on Rh (with 0.44 of a layer, against the measured 0.5), and the mean absolute error was 0.18 eV (20% of the mean size) in rev-vdW-DF2, 0.33 (37%) in r²SCAN+rVV10, 0.18 (21%) in optB88-vdW and 0.27 (30%) in RPBE. These are too few for a pass.", "A lower arrangement may exist. A fragment that is no step's reactant has seldom had such a start.", "Of 161 random states and tops on covered faces, a search twice as long from another seed found one lower by over 0.1 eV for 29 (18%), by 1.12 eV at most, and only a higher one for 25. It found one for 1 of the 2 that had none.", "In 14 random cases with no spin in the narrower cells, VASP's r²SCAN+rVV10 gave the saddles' heights over their two ends within 0.008 eV of this program's on average (1.0% of their mean size), and 0.04 eV at worst."], "outcome": "The top is a saddle that was converged on DFT's forces, with a negative curvature along its mode. DFT relaxations from its two sides gave the structures before and after it. Those could stop at 0.05 eV/Å, so either may be a shelf and no true minimum.", "top_above_the_reactants_eV": {"covered": {"r²SCAN+rVV10": 0.66, "optB88-vdW": 0.81, "RPBE": 1.0}}, "top_above_the_free_molecule_eV": {"covered": {"r²SCAN+rVV10": -4.68, "optB88-vdW": -3.73, "RPBE": -2.04, "signs": "agree"}, "clean": {"rev-vdW-DF2": -4.16, "r²SCAN+rVV10": -4.48, "optB88-vdW": -4.27, "RPBE": -2.99}}, "rise_of_the_top_from_the_clean_face_eV": {"r²SCAN+rVV10": -0.2, "optB88-vdW": 0.54, "RPBE": 0.95, "signs": "differ"}, "rates": {"about": "By transition-state theory, at kT/h over the highest in free energy of the top and the two sides, with no tunnelling, diffusion or count of equivalent paths. Where two fragments meet, a constant is per site, and is to be multiplied by both coverages. The adsorbate's atoms vibrate harmonically on a rigid slab, with imaginary modes and those under 50 cm⁻¹ raised to that, which understates the entropy of what is loosely bound. They leave out the layer's own vibrations and the entropy of its arrangements. The products apart have no energy here, so no rise to them is counted.", "°C": [200, 300, 400], "forward": {"rev-vdW-DF2_zero_point_change_to_the_top_eV": -0.02, "rev-vdW-DF2_prefactor_over_the_top_at_300_°C_per_s": "7.2e+12", "log10_rate_constant_per_s": {"rev-vdW-DF2": [5.0, 6.4, 7.4], "r²SCAN+rVV10": [6.0, 7.3, 8.1], "optB88-vdW": [4.5, 6.0, 7.0], "RPBE": [2.4, 4.3, 5.6], "range": [3.6, 3.0, 2.5], "range_without_RPBE": [1.5, 1.3, 1.1]}}, "from_the_gas": {"about": "Of an ideal gas that is trapped at every collision, and then either leaves or takes this step, on 15 sites a nm².", "collisions_per_site_and_s_at_10_Pa": [6600.0, 6000.0, 5600.0], "log10_chance_per_collision": {"rev-vdW-DF2": [0.0, 0.0, 0.0], "r²SCAN+rVV10": [0.0, 0.0, 0.0], "optB88-vdW": [0.0, 0.0, 0.0], "RPBE": [0.0, 0.0, 0.0], "range": [0.0, 0.0, 0.0], "range_without_RPBE": [0.0, 0.0, 0.0]}}}, "in_rev-vdW-DF2": {"apart": {"Cu(Me-amd)*": "Cu to 6 Cu; N to 2 Cu", "Cu*": "Cu to 1 Al and 6 Cu"}, "along_the_path": {"before": {"eV_against_the_top_on_the_structures_mesh": -0.29, "parting_Cu1–N12_Å": 2.03, "bonded": "Cu to 1 Al and 5 Cu; N to 1 Cu (×2)"}, "top": {"eV_against_the_top_on_the_structures_mesh": 0.0, "parting_Cu1–N12_Å": 2.88, "bonded": "Cu to 1 Al and 5 Cu; N to 1 Cu (×2)"}, "after": {"eV_against_the_top_on_the_structures_mesh": -0.33, "parting_Cu1–N12_Å": 3.73, "bonded": "Cu to 1 Al and 5 Cu; N to 1 Cu; N to 2 Cu"}}, "at_the_top": {"bonds_to_the_slab_Å": {"Cu1–Cu(l)": [2.4, 2.44, 2.55, 2.65, 2.71], "Cu1–Al(s)": [2.43], "N6–Cu(l)": [1.95], "N12–Cu(l)": [1.95]}, "own_bonds_Å": {"C2–N6": 1.46, "N6–C7": 1.33, "C7–C8": 1.51, "C7–N12": 1.34, "N12–C13": 1.46}, "bader_charge_e": -0.57, "bader_charges_e": {"Cu1": -0.12, "C2": 0.34, "N6": -1.13, "C7": 1.02, "C8": 0.01, "N12": -1.12, "C13": 0.33}, "work_function_eV": {"the_layer_alone": 4.63, "with_it": 3.96}, "wavenumbers_cm-1": "46i 29 59 86 89 113 125 156 162 177 203 212 234 251 343 405 527 553 615 814 961 1004 1026 1069 1086 1109 1135 1150 1349 1365 1382 1407 1414 1431 1437 1443 1448 1459 1497 2888 2891 2945 2951 2951 2971 2979 3024 3065", "structure_Å": "Cu1 0.00 0.00 2.80; C2 -3.67 0.56 5.00; H3 -4.15 -0.21 4.38; H4 -3.31 0.07 5.92; H5 -4.44 1.30 5.27; N6 -2.58 1.16 4.23; C7 -1.70 1.95 4.83; C8 -1.86 2.27 6.30; H9 -1.36 3.20 6.58; H10 -1.44 1.46 6.92; H11 -2.92 2.36 6.56; N12 -0.67 2.46 4.14; C13 0.34 3.25 4.84; H14 1.20 3.39 4.17; H15 -0.02 4.26 5.11; H16 0.71 2.74 5.75; Al(s) -0.55 0.54 0.50; Cu(l) 0.53 -2.54 2.26; Cu(l) -0.47 2.43 2.20; Cu(l) -2.55 0.79 2.32; Cu(l) -1.65 -1.48 1.76; Cu(l) 1.71 -0.60 1.22"}}, "notes": ["The equation's Cu* is a further atom on the whole layer, which is often bound more weakly than the layer's own, and its coverage isn't the layer's."], "doubts": ["Some of these results are doubtful; see the notes after them."], "notes_on_the_results": {"doubts": ["Cu(Me-amd)* moves distant atoms of the slab or the layer by up to 1.6 Å, so its energy may include a change of the face itself.", "In rev-vdW-DF2 1 of 5 starts of Cu(Me-amd)* didn't stay as they were. The lowest of those moved an atom of the surface by 1.9 Å, 0.40 eV below the given state, which may be short-lived.", "Cu* moves distant atoms of the slab or the layer by up to 1.02 Å, so its energy may include a change of the face itself.", "Cu* on the clean face moves distant atoms of the slab by up to 0.63 Å, so its energy may include a change of the face itself.", "The top moves distant atoms of the slab or the layer by up to 0.73 Å, so its energy may include a change of the face itself.", "The layer itself may not last. In rev-vdW-DF2 a structure of it in which one of the slab's atoms left its site lay 0.98 eV lower, and was set aside."]}, "run_times": ["a search for a fragment's layers with the learned potential PET-MAD (123 atoms): 3,510 s on 16 vCPUs (AMD EPYC).", "anneals by molecular dynamics, and relaxations with a learned potential, and not DFT (120 atoms): 101 s on one shared H100.", "relaxations with a learned potential, and not DFT (120 atoms): 2 s on one shared H100.", "rev-vdW-DF2 relaxation of a slab in our DFT code, 4 runs (120 atoms): 137 to 275 s each on 32 vCPUs (AMD EPYC).", "rev-vdW-DF2 single point on a slab in our DFT code, with a search for lower electronic states, 6 runs (120 to 136 atoms): 61 to 1,102 s each on 16 vCPUs (AMD EPYC, Intel Xeon).", "a search for a fragment's poses with the learned potential PET-MAD (136 atoms): 2,200 s on 16 vCPUs (AMD EPYC).", "a search for a step's saddles with the learned potential PET-MAD (136 atoms): 1,405 s on 16 vCPUs (Intel Xeon).", "rev-vdW-DF2 search for a saddle and its ends in our DFT code, with the learned potential PET-MAD choosing the steps (136 atoms): 1,967 s on 32 vCPUs (AMD EPYC).", "r²SCAN+rVV10 single point on a slab in our DFT code, with a search for lower electronic states, 3 runs (120 to 136 atoms): 204 to 253 s each on 16 vCPUs (AMD EPYC).", "optB88-vdW single point on a slab in our DFT code, with a search for lower electronic states, 3 runs (120 to 136 atoms): 54 to 331 s each on 16 vCPUs (AMD EPYC, Intel Xeon).", "RPBE single point on a slab in our DFT code, with a search for lower electronic states, 3 runs (120 to 136 atoms): 61 to 302 s each on 16 vCPUs (AMD EPYC, Intel Xeon).", "rev-vdW-DF2 force constants of an adsorbate by finite differences in our DFT code, 3 runs (136 atoms): 1,562 to 1,938 s each on 16 vCPUs (Intel Xeon).", "rev-vdW-DF2 relaxation of a slab in our DFT code (120 atoms): 694 s on 16 vCPUs (AMD EPYC)."]}